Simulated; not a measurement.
{"formula": "CsRb3Se2", "space_group": "Pmc2_1", "property": "electric field gradients and quadrupole couplings", "method": {"name": "r²SCAN+rVV10", "program": "dft", "known_error": "In our tests on 74 crystals, 83 quadrupole couplings of various elements lay typically 10% from the measured ones, and within 25% four times in five, though small ones can be far off."}, "notes": ["The gradients are for atoms at rest. Vzz is the tensor's principal value of largest size. A coupling is the size of eQVzz/h, for the isotope's tabulated quadrupole moment Q (Stone, IAEA, INDC(NDS)-0833, 2021). A site's number counts its element's sites in the structure's order.", "The remaining notes are on the crystal's structure and ground state.", "The gap in r²SCAN+rVV10 is typically 20 to 30% too narrow, by our tests."], "structure": {"cell": {"a": 5.334, "b": 10.258, "c": 8.539}, "sites": [["Cs", "2a", 0, 0.0663, 0], ["Rb", "2a", 0, 0.3259, 0.375], ["Rb", "2b", 0.5, 0.1758, 0.6795], ["Rb", "2b", 0.5, 0.4289, 0.0497], ["Se", "2a", 0, 0.362, 0.7722], ["Se", "2b", 0.5, 0.1443, 0.2797]], "relaxed_in": "r²SCAN+rVV10", "starting_structure": "a calculated one from the Alexandria database"}, "values": {"sites": {"Cs": {"Vzz_1e21_V_per_m2": 6.12, "asymmetry": 0.3, "isotope": "133Cs", "quadrupole_coupling_size_MHz": 0.508, "highest_NQR_line_MHz": 0.108}, "Rb1": {"Vzz_1e21_V_per_m2": -2.87, "asymmetry": 0.55, "Vzz_axis": "at 28° to its shortest bond (to Se)", "isotope": "87Rb", "quadrupole_coupling_size_MHz": 9.26, "highest_NQR_line_MHz": 4.86}, "Rb2": {"Vzz_1e21_V_per_m2": -3.02, "asymmetry": 0.41, "Vzz_axis": "at 53° to its shortest bond (to Se)", "isotope": "87Rb", "quadrupole_coupling_size_MHz": 9.76, "highest_NQR_line_MHz": 5.01}, "Rb3": {"Vzz_1e21_V_per_m2": 2.15, "asymmetry": 0.57, "Vzz_axis": "at 14° to its shortest bond (to Se)", "isotope": "87Rb", "quadrupole_coupling_size_MHz": 6.94, "highest_NQR_line_MHz": 3.65}, "Se1": {"Vzz_1e21_V_per_m2": -1.46, "asymmetry": 0.53}, "Se2": {"Vzz_1e21_V_per_m2": 2.1, "asymmetry": 0.76}}}, "ground_state": {"method": "r²SCAN+rVV10", "program": "dft", "energy_above_hull_meV_per_atom": 2, "magnetic_order": "none"}, "run_times": {"this_property": ["r²SCAN+rVV10 single point with electric field gradients (12 atoms, 90 k-points): 55 s on 4 vCPUs (Intel Xeon)."]}}